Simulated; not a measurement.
{"series": "Ru(Me-amd)2(CO)2* → Ru(Me-amd)(CO)2* + Me-amd* (Me-amd is N,N'-dimethylacetamidinate, C4H9N2), on the clean faces of conductors", "what_changes": "the face", "about": "These values are gathered from the members' own records, and the series may have further members that aren't given here. A pair of members is compared in the methods that have both. The methods disagree on it if two put it in opposite orders, each by more than any stated margin, and it's otherwise too close to tell if one is within that margin. Signs are counted likewise. A percentage is null where the mean size is within the margin. Agreement between methods doesn't show that they're right.", "quantities": [{"quantity": "the reaction's energy, in eV", "methods_and_checks": ["Plane-wave PAW DFT. rev-vdW-DF2 made the structures and vibrations, from starts that learned potentials proposed, and r²SCAN+rVV10, optB88-vdW and RPBE are single points on those structures. optB88-vdW is close kin to rev-vdW-DF2, so their agreement shows little, and RPBE has no dispersion, so it binds large fragments too weakly. A star marks what is adsorbed. Each fragment is alone in its cell on a clean face, where a film that grows is crowded and rough. Energies are electronic, with no zero-point energy unless they say so. Against 9 binding energies of H, O and small molecules on Ru, Rh and Ir, derived from measurements, the mean absolute error was 0.33 eV (29% of the mean size) in rev-vdW-DF2, 0.49 (43%) in r²SCAN+rVV10, 0.33 (29%) in optB88-vdW and 0.29 (25%) in RPBE. In rev-vdW-DF2, all of them were too strong. RPBE's error is mostly that of NH₃ and two alkanes, which it binds too weakly or not at all. In rev-vdW-DF2, 7 differences between them of over 0.2 eV (0.61 on average) were 25% off, and 100% had the right sign. So rev-vdW-DF2 missed our pass mark (0.2 eV and 25%, with differences under 50% off and 85% right in sign). Trends between faces are barely tested. No measured case had a halogen, a precursor or a large ligand, or was on Mo or a compound. In all 26 whole reactions that were checked against tabulated enthalpies (of metal halides, carbonyls and RuO₄), all four methods put the way from the gaseous precursor to the film too far uphill, by a mean 1.6 to 1.9 eV a molecule (47% to 57% of the mean size). Their spread doesn't show this error, and how it's shared among the steps is unknown."], "members": [{"member": "CsCl-type RuSi(110)", "note": "Ru(Me-amd)2(CO)2* is taken as it lands from the gas, with no full bond from its Ru to the slab. A form with one may be much lower, and may be the one in which it lands on another face.", "rev-vdW-DF2": -2.64, "r²SCAN+rVV10": -2.81, "optB88-vdW": -2.46, "RPBE": -2.26}, {"member": "Ru(0001)", "note": "Ru(Me-amd)(CO)2* has a ligand that touches its Ru only by another atom than the usual C, which is 2.67 Å away.", "rev-vdW-DF2": -0.67, "r²SCAN+rVV10": -0.61, "optB88-vdW": -0.58, "RPBE": -0.78}, {"member": "Ru(10-11)", "rev-vdW-DF2": -1.23, "r²SCAN+rVV10": -1.27, "optB88-vdW": -1.12, "RPBE": -1.43}, {"member": "Ru(10-15)", "note": "Ru(Me-amd)2(CO)2* is taken as it lands from the gas, with no full bond from its Ru to the slab. A form with one may be much lower, and may be the one in which it lands on another face.", "rev-vdW-DF2": -1.55, "r²SCAN+rVV10": -1.64, "optB88-vdW": -1.56, "RPBE": -2.07}, {"member": "RuAl(100)", "note": "Ru(Me-amd)2(CO)2* is taken as it lands from the gas, with no full bond from its Ru to the slab. A form with one may be much lower, and may be the one in which it lands on another face.", "rev-vdW-DF2": -3.64, "r²SCAN+rVV10": -3.81, "optB88-vdW": -3.5, "RPBE": -3.47}, {"member": "RuAl(110)", "rev-vdW-DF2": -0.66, "r²SCAN+rVV10": -0.56, "optB88-vdW": -0.67, "RPBE": -1.34}], "agreement": {"margin": 0.05, "all methods but RPBE": {"on_each_member's_sign": {"agree": 6, "disagree": 0}, "on_each_pair's_order": {"agree": 14, "disagree": 0, "too_close_to_tell": 1}}, "all methods": {"on_each_member's_sign": {"agree": 6, "disagree": 0}, "on_each_pair's_order": {"agree": 14, "disagree": 0, "too_close_to_tell": 1}}, "r²SCAN+rVV10 against rev-vdW-DF2": {"on_each_member's_sign": {"agree": 6, "disagree": 0}, "on_each_pair's_order": {"agree": 14, "disagree": 0, "too_close_to_tell": 1}, "mean_difference": -0.0517, "mean_absolute_difference_as_percent_of_the_mean_size": 6.1, "mean_absolute_difference_in_changes_between_members_as_percent_of_their_mean_size": 9.9}, "optB88-vdW against rev-vdW-DF2": {"on_each_member's_sign": {"agree": 6, "disagree": 0}, "on_each_pair's_order": {"agree": 14, "disagree": 0, "too_close_to_tell": 1}, "mean_difference": 0.0833, "mean_absolute_difference_as_percent_of_the_mean_size": 5.2, "mean_absolute_difference_in_changes_between_members_as_percent_of_their_mean_size": 6.7}, "RPBE against rev-vdW-DF2": {"on_each_member's_sign": {"agree": 6, "disagree": 0}, "on_each_pair's_order": {"agree": 14, "disagree": 0, "too_close_to_tell": 1}, "mean_difference": -0.16, "mean_absolute_difference_as_percent_of_the_mean_size": 19.8, "mean_absolute_difference_in_changes_between_members_as_percent_of_their_mean_size": 35.3}}}, {"quantity": "the barrier, as the rise from the reactants to the highest of them, the top and the products, in eV", "methods_and_checks": ["Plane-wave PAW DFT. rev-vdW-DF2 made the structures and vibrations, from starts that learned potentials proposed, and r²SCAN+rVV10, optB88-vdW and RPBE are single points on those structures. optB88-vdW is close kin to rev-vdW-DF2, so their agreement shows little, and RPBE has no dispersion, so it binds large fragments too weakly. A star marks what is adsorbed. Each fragment is alone in its cell on a clean face, where a film that grows is crowded and rough. Energies are electronic, with no zero-point energy unless they say so. Against 15 barriers of small molecules on Ru, Rh, Ir and NiAl, derived from measurements (three are those of functionals that match molecular beams, one of them RPBE), the mean absolute error was 0.41 eV (46% of the mean size) in rev-vdW-DF2, 0.50 (55%) in r²SCAN+rVV10, 0.35 (39%) in optB88-vdW and 0.16 (18%) in RPBE. On average rev-vdW-DF2 put the 7 from the gas 0.56 eV (77%) too low, the 5 splittings on the surface 0.29 eV (31%) too low and the 3 recombinations 0.28 eV (22%) too high. In rev-vdW-DF2, 29 differences between them of over 0.2 eV (0.87 on average) were 58% off, and 86% had the right sign. So rev-vdW-DF2 missed our pass mark (0.2 eV and 25%, with differences under 50% off and 85% right in sign). RPBE met it. Trends between faces are barely tested. No measured case had a halogen, a precursor or a large ligand, or was on Mo or a silicide. In all 26 whole reactions that were checked against tabulated enthalpies (of metal halides, carbonyls and RuO₄), all four methods put the way from the gaseous precursor to the film too far uphill, by a mean 1.6 to 1.9 eV a molecule (47% to 57% of the mean size). Their spread doesn't show this error, and how it's shared among the steps is unknown."], "members": [{"member": "CsCl-type RuSi(110)", "note": "On the lowest proposed path DFT couldn't converge this step's saddle, so the barrier is only an estimate, which may be too high or too low. Ru(Me-amd)2(CO)2* is taken as it lands from the gas, with no full bond from its Ru to the slab. A form with one may be much lower, and may be the one in which it lands on another face. ", "rev-vdW-DF2": 0.37, "r²SCAN+rVV10": 0.31, "optB88-vdW": 0.44, "RPBE": 0.69}, {"member": "Ru(0001)", "note": "Ru(Me-amd)(CO)2* has a ligand that touches its Ru only by another atom than the usual C, which is 2.67 Å away.", "rev-vdW-DF2": 0.33, "r²SCAN+rVV10": 0.4, "optB88-vdW": 0.22, "RPBE": 0.0}, {"member": "Ru(10-11)", "rev-vdW-DF2": 0.22, "r²SCAN+rVV10": 0.21, "optB88-vdW": 0.23, "RPBE": 0.18}, {"member": "Ru(10-15)", "note": "Ru(Me-amd)2(CO)2* is taken as it lands from the gas, with no full bond from its Ru to the slab. A form with one may be much lower, and may be the one in which it lands on another face.", "rev-vdW-DF2": 0.14, "r²SCAN+rVV10": 0.12, "optB88-vdW": 0.08, "RPBE": 0.04}, {"member": "RuAl(100)", "note": "The saddle's mode hardly changes the reacting Ru–N distance, so it's mainly another motion, such as a turn, a slide or an approach to the slab. Ru(Me-amd)2(CO)2* is taken as it lands from the gas, with no full bond from its Ru to the slab. A form with one may be much lower, and may be the one in which it lands on another face.", "rev-vdW-DF2": 1.0, "r²SCAN+rVV10": 1.0, "optB88-vdW": 0.98, "RPBE": 0.79}, {"member": "RuAl(110)", "rev-vdW-DF2": 0.56, "r²SCAN+rVV10": 0.7, "optB88-vdW": 0.47, "RPBE": 0.17}], "agreement": {"margin": 0.05, "all methods but RPBE": {"on_each_member's_sign": {"agree": 6, "disagree": 0}, "on_each_pair's_order": {"agree": 12, "disagree": 1, "too_close_to_tell": 2}}, "all methods": {"on_each_member's_sign": {"agree": 4, "disagree": 0, "too_close_to_tell": 2}, "on_each_pair's_order": {"agree": 10, "disagree": 3, "too_close_to_tell": 2}}, "r²SCAN+rVV10 against rev-vdW-DF2": {"on_each_member's_sign": {"agree": 6, "disagree": 0}, "on_each_pair's_order": {"agree": 14, "disagree": 0, "too_close_to_tell": 1}, "mean_difference": 0.02, "mean_absolute_difference_as_percent_of_the_mean_size": 11.5, "mean_absolute_difference_in_changes_between_members_as_percent_of_their_mean_size": 23.9}, "optB88-vdW against rev-vdW-DF2": {"on_each_member's_sign": {"agree": 6, "disagree": 0}, "on_each_pair's_order": {"agree": 12, "disagree": 0, "too_close_to_tell": 3}, "mean_difference": -0.0333, "mean_absolute_difference_as_percent_of_the_mean_size": 13.7, "mean_absolute_difference_in_changes_between_members_as_percent_of_their_mean_size": 23.1}, "RPBE against rev-vdW-DF2": {"on_each_member's_sign": {"agree": 4, "disagree": 0, "too_close_to_tell": 2}, "on_each_pair's_order": {"agree": 10, "disagree": 2, "too_close_to_tell": 3}, "mean_difference": -0.125, "mean_absolute_difference_as_percent_of_the_mean_size": 53.1, "mean_absolute_difference_in_changes_between_members_as_percent_of_their_mean_size": 84.5}}}]}